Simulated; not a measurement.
{"formula": "Sb2Te3", "space_group": "C2/m", "property": "band gap's change with temperature", "method": {"name": "the non-adiabatic theory of Allen, Heine and Cardona, with r²SCAN's electrons and harmonic phonons from displaced atoms in a supercell", "program": "VASP 6.6.1, with our DFT code for the Born charges and the electronic permittivity; UPET 0.3.1 for the learned potentials; phonopy 4.13.0 to test the phonons; and our own scripts for the force constants, the longest polar waves and Fröhlich's estimate", "known_error": "In our tests on tetrahedral group IV, III–V and II–VI semiconductors, 12 slopes near 300 K were typically 12% off measurement, mostly too gentle, and 15 zero-point shifts 40% off (most against the values in Miglio et al., arXiv:2011.12765), mostly too large in size, but other crystals may err far more: in LiH the method missed nearly all of the gap's measured fall from 0 to 300 K."}, "notes": ["Any expansion would have been doubtful here, as the learned potential that gives it has no dispersion, which layers, chains and molecules need.", "The phonons were calculated in one supercell, of 120 atoms and with one wave vector for its electrons, and interpolated to a mesh of 18×18×8, with a correction for longer polar waves.", "With Sb and Te, spin–orbit coupling can change an edge and its shift.", "Each shift, and each change of the cell, is from the static crystal, whose atoms are at rest. A band edge's shift is positive upward in energy. The edges' wave vectors are the ground state's, and a real or warm crystal may order its valleys otherwise. Excitons, spin–orbit coupling and the phonons' anharmonicity are left out.", "The vibrations are calculated without rVV10, in the cell that was relaxed with it.", "Fröhlich's binding, αħω, is what the field of the polar phonons alone would give a carrier at its band edge, and is only for comparison. Its mass is the square of the mean of √m over directions and over the edge's bands, a polar phonon's energy from the edge.", "A band edge's k is in the reciprocal vectors of the cell that is given.", "The remaining notes are on the crystal's structure and ground state.", "Without spin–orbit coupling, a narrow gap in r²SCAN+rVV10 of a compound of Sb, Te, Hg or Tl can be too wide as well as too narrow.", "With spin–orbit coupling a gap in r²SCAN+rVV10 is usually too narrow, so it needn't be nearer the real one than the gap without."], "caution": "Some of these results are doubtful; see the notes after them.", "values": {"slope_at_300_K_meV_per_K": null, "zero_point_shift_meV": null, "shift_at_300_K_meV": null}, "structure": {"cell": {"a": 15.457, "b": 4.247, "c": 10.175, "beta": 95.4}, "sites": [["Sb", "4i", 0.0185, 0, 0.2855], ["Sb", "4i", 0.2352, 0, 0.6837], ["Te", "4i", 0.1698, 0, 0.1454], ["Te", "4i", 0.3638, 0, 0.5035], ["Te", "4i", 0.427, 0, 0.1381]], "relaxed_in": "r²SCAN+rVV10", "starting_structure": "a calculated one from the Materials Project"}, "ground_state": {"method": "r²SCAN+rVV10", "program": "our DFT code", "energy_above_hull_meV_per_atom": 35, "band_gap_eV": 0.33, "band_gap_with_spin_orbit_eV": 0.22, "magnetic_order": "none"}, "notes_on_the_results": {"notes": ["No value is given.", "In r²SCAN a phonon branch is imaginary or nearly so between the wave vectors that were calculated.", "Either the crystal is close to a distortion or the interpolation fails, and harmonic averages can't be trusted.", "The run's numbers follow all the same, and may be far off.", "At a fixed lattice, zero-point motion moves the valence edge (at a point near k = (0.52, 0, −0.05)) by +5 meV and the conduction edge (at a point near k = (0.05, 0, 0.2)) by −19, and so the gap by −24.", "At 300 K these are −16, −74 and −58 meV.", "For comparison, the long-range field of polar phonons alone would bind a hole by 4 meV (α = 0.33, with ⟨√m⟩² = 0.17 electron masses), and an electron by 4 meV (α = 0.29, with ⟨√m⟩² = 0.14 electron masses).", "That is Fröhlich's αħω, with ε∞ = 26.5, ε₀ = 82.4 and a mean polar phonon of 12 meV.", "The phonons' mean energy is 11 meV.", "The atoms' root mean square displacements along one axis at 0 and 300 K are, in pm: Sb 4.6 and 16.4; Te 4.4 and 14.6.", "The crystal distorts, or has imaginary modes at rest or under a slight strain, in the learned potential PET-OMAD, which relaxes the structure in place of DFT.", "The thermal expansion is left out, since in the learned potential PET-MAD, which relaxes the structure in place of DFT, the crystal's phonons, averaged over its pulls and pushes, have an imaginary mode of 16i cm⁻¹.", "It may be unstable, or turn so under a slight strain, but a potential can also invent such a mode.", "Without the expansion there are no totals.", "At a fixed lattice, the gap changes by −0.152 meV/K near 300 K.", "None of these shifts is settled.", "Halving that mesh moves the shifts at 0 and 300 K by 8 and 17 meV, and the slope by 0.09 meV/K, so they are rough.", "Another valley lies close to the conduction edge, and may shift differently.", "The valence edge's shift was taken 0.04 Å⁻¹ from it, at the nearest point that the sums' meshes hold, which makes it less sure.", "The conduction edge's shift was taken 0.04 Å⁻¹ from it, at the nearest point that the sums' meshes hold, which makes it less sure.", "The gap is narrower than any on which the supercell's one wave vector has been tested, so that may screen the vibrations wrongly.", "Some phonons come out imaginary or next to zero from the interpolation, and the imaginary ones are left out.", "In a first supercell, of 80 atoms, a phonon branch came out imaginary or nearly so between the calculated wave vectors, so the run was repeated in one of 120 atoms, whose result this is.", "In the first supercell the gap's shifts at a fixed lattice, at 0 and 300 K, were −24 and −64 meV, with a slope of −0.175 meV/K, and may be far off.", "In VASP's runs for the vibrations, the gap between the wave vectors of the ground state's edges is 0.32 eV before any shift.", "The modes that slide, turn and bend the chains are therefore rough, and so is the slope, which they feed.", "The remaining notes are on the crystal's structure and ground state.", "The crystal lies 35 meV per atom above another structure of this formula, a measured one (COD 9007590) in space group R-3m, whose strongest bonds, judged by their lengths, form layers."]}, "run_times": {"this_property": ["Our DFT code, r²SCAN single point (10 atoms, 120 k-points): 17 s on 4 vCPUs (AMD EPYC).", "Our DFT code, r²SCAN DFPT permittivity and Born charges with their ground state (10 atoms, 120 k-points, 360-point k-mesh for the density and further k-points of its own for the field's response): 5.9 min on 16 vCPUs (AMD EPYC).", "The learned potential PET-OMAD, relaxation and elastic constants (10 atoms): 21 s on 4 vCPUs (AMD EPYC).", "The learned potential PET-MAD, relaxation, and quasi-harmonic phonons in supercells (10-atom unit cell): 3.0 min on 4 vCPUs (AMD EPYC).", "Our DFT code, r²SCAN+rVV10 single point with band energies, 5 runs (10 atoms, 81 k-points): from 6 s (bands at 20 k-points) to 10 s (bands at 37 k-points) on 16 vCPUs (AMD EPYC), summing to 38 s."]}}